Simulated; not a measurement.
{"formula": "Tm5NiPb3", "space_group": "P6_3/mcm", "property": "optical response and colour of a metal", "method": {"name": "r²SCAN", "program": "our DFT code", "known_error": "In our tests on 21 metals, its reflectance near 633 nm missed the measured one by 4 percentage points in the median, but by 19 to 28 in copper, TiN and AuAl₂, and in an earlier test by 38 in VN."}, "notes": ["The spectrum is that of independent particles, without local fields or spin–orbit coupling. The free electrons' damping isn't calculated, but taken as 0.1 eV. The transitions between bands are smeared by 0.1 eV, and their lifetimes, which would smooth peaks and dips, are left out.", "A reflectance is a flat surface's at normal incidence, and the colour is that of its mirror reflection in daylight. They and ε are means over polarisations. The film is free-standing and has that mean ε, and the sunlight is AM1.5G. The sphere is far smaller than the wavelength, and a value for a range is a mean over photon energy. The dip is the lowest clear local minimum from 390 to 750 nm, and its place is only rough.", "The 4f electrons of Tm are held in the core, so every transition from or to them is missing.", "The lowest plasmon is taken as the first energy at which ε₁ rises through zero with an ε₂ under 2, or under 5 if that zero is sharp. The strongest peak of energy loss can lie far higher. Over 8 eV ε₁ often grazes zero, so the plasmon can be many eV wide, and another zero could have counted. Its energy hasn't been tested against measurement.", "The remaining notes are on the crystal's structure and ground state.", "Tm is calculated as trivalent, with its 4f electrons held in the core, so their moment and levels are left out. Its PAW file is pslibrary's, regenerated with an added f projector that was set by agreement with VASP.", "The ground state's values with spin–orbit coupling are our DFT code's without it, plus the changes that VASP finds in r²SCAN, since our DFT code can't add it with our PAW files that hold 4f electrons in the core."], "values": {"unscreened_plasma_energy_of_free_electrons_eV": 2.45, "least_unscreened_plasma_energy_over_polarisations_eV": 1.92, "polarisation_of_plasmon_and_onset": "along c", "lowest_plasmon_eV": 13.19, "interband_onset_eV": null, "reflectance_percent": {"450 nm": 51, "550 nm": 45, "633 nm": 51, "650 nm": 51}, "permittivity_at_633_nm": {"ε1": 2.3, "ε2": 18}, "dip_in_reflectance": {"wavelength_nm": 540, "reflectance_percent": 45}, "interband_ε2": {"0.5 eV": 55, "0.75 eV": 40, "1 eV": 25, "1.25 eV": 20, "1.5 eV": 20, "2 eV": 17, "3 eV": 13, "5 eV": 8.7}, "colour_CIELAB": {"L*": 74, "a*": 5, "b*": -4, "C*": 6}, "sunlight_absorbed_by_an_opaque_piece_percent": 47, "daylight_through_a_10_nm_film_percent": 28, "width_of_hyperbolic_range_eV": 0.0, "absorption_of_a_small_sphere_in_water_um2_per_um3": {"400 to 700 nm": 15, "700 to 1350 nm": 6.3}, "mean_interband_ε2_from_800_to_2500_nm": 30}, "structure": {"cell": {"a": 8.968, "c": 6.6}, "sites": [["Tm", "4d", "1/3", "2/3", 0], ["Tm", "6g", 0.2357, 0, 0.25], ["Ni", "2b", 0, 0, 0], ["Pb", "6g", 0.5998, 0, 0.25]], "relaxed_in": "r²SCAN", "starting_structure": "a calculated one from the Materials Project"}, "ground_state": {"method": "r²SCAN", "program": "our DFT code", "energy_above_hull_meV_per_atom": 8, "magnetic_order_without_4f_moments": "none"}, "notes_on_the_results": {"notes": ["The free electrons' plasma energy is 2.45 eV (1.9 across c and 3.3 along c). The plasmon is given for light polarised along c, where the crystal conducts best. That polarisation's ε₁ first rises through zero at 0.95 eV, but with an ε₂ of 21 that is too damped to count as a plasmon. The lowest zero that is sharp, or has little loss, is the plasmon at 13.19 eV.", "For light polarised along c, the ε₂ of the transitions between bands is already over 1 at 0.3 eV, the lowest energy that is looked at, so no onset is given. A clear window, in which it stays under 1 just above the plasmon, is looked for only where the plasmon lies under 5 eV.", "At 633 nm, by axis, ε is 5.1 + 18i across c and −3.5 + 17i along c. Depending on the polarisation, it reflects 48% across c and 55% along c, a contrast of 7 points.", "The absorption of a small sphere of it in water has no strong, clear peak between 0.5 and 5 eV, but rises to 58 μm² per μm³ by 5 eV. The sphere's plasmon needs ε₁ near −3.5 and a small ε₂.", "From 1.73 eV to 2.15 eV, ε₁ is negative for one polarisation and positive for another, and that is the widest of several such stretches. But to count as hyperbolic it has to be larger in size than ε₂ in both, and no such range is 0.05 eV wide. Within that stretch it comes nearest at 1.88 eV, where ε is 5.8 + 18i across c and −4.6 + 20i along c."]}, "run_times": {"this_property": ["Our DFT code, r²SCAN single point with independent-particle optics (18 atoms, 175 k-points, 304 bands, k·p interpolation between the k-points): 5.5 min on 4 vCPUs (AMD EPYC)."]}}